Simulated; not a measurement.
{"formula": "TiMn5Co6", "space_group": "Immm", "property": "Bader charges", "method": {"name": "r²SCAN, with Bader's analysis of the density", "program": "our DFT code", "known_error": "In our tests on over 100 crystals, our DFT code's and VASP's mean charges of an element differed by 0.01 e in the median, and by about 0.3 e at most, in perchlorates, where our DFT code's match a calculation with all the electrons."}, "notes": ["Sites are numbered by element in the order of the structure's list, and are given only where an element's atoms differ by 0.05 e or more.", "A Bader charge is not an oxidation state: in a salt it's usually smaller, and in an alloy it also counts how the atoms share the space.", "Our own script averages the atoms' charges, and gives any maximum of the density on a bond between two like atoms of a non-metal or metalloid to those atoms.", "Electrons between the atoms, as in an electride, count as an atom's unless the density has a maximum there.", "The remaining notes are on the crystal's structure and ground state.", "r²SCAN puts the magnetic metals Cr, Fe and Co too low in energy beside many of their compounds, so one that has been made can seem unstable, most of all where that element is among its competing phases.", "r²SCAN can give a metal moments that are too large, or that the real one lacks, and can choose the wrong order.", "r²SCAN's large moments on Mn made several metals' volumes over 5% too large in our tests."], "structure": {"cell": {"a": 4.054, "b": 5.736, "c": 12.165}, "sites": [["Ti", "2a", 0, 0, 0], ["Mn", "2d", 0.5, 0, 0.5], ["Mn", "4i", 0, 0, 0.3336], ["Mn", "4j", 0.5, 0, 0.1676], ["Co", "4h", 0, 0.2489, 0.5], ["Co", "8l", 0, 0.2507, 0.1673]], "relaxed_in": "r²SCAN", "starting_structure": "a calculated one from the Alexandria database"}, "values": {"mean_charges_e": {"Ti": 1.37, "Mn": 0.43, "Co": -0.59}, "charges_of_unlike_sites_e": {"Mn1": 0.41, "Mn2": 0.47, "Mn3": 0.4, "Co1": -0.63, "Co2": -0.57}, "mean_basin_volumes_Å3": {"Ti": 9.0, "Mn": 10.9, "Co": 13.0}}, "ground_state": {"method": "r²SCAN", "program": "our DFT code", "energy_above_hull_meV_per_atom": 32, "magnetic_order": "ferrimagnetic"}, "run_times": {"this_property": ["Our DFT code, r²SCAN single point with Bader charges (12 atoms, 576 k-points, spin-polarised): 59 s on 16 vCPUs (Intel Xeon)."]}}